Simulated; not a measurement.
{"material": "Cmcm SrSn(010) on P6₃/mmc RhTe(10-10)", "family": "joints between two conductors", "design": {"substrate": "RhTe", "film": "SrSn", "fit": 1}, "method": "One abrupt interface between two stoichiometric slabs in vacuum, at 0 K, with the film strained to the substrate. Indices are on the axes of each space group's standard setting. Each crystal was relaxed beforehand in r²SCAN+rVV10 in VASP. The learned potential PET-MAD ranked its faces and endings, and with D3 chose the arrangement, and but for magnetic metals and some other magnets set the film's thinning and inner displacements and each slab's far face, which DFT holds as they are. r²SCAN+rVV10 in our DFT code (PAW, 480 eV, dipole correction) relaxed up to 6 Å on each side of the interface, and the same atoms of each slab alone, for up to three pairs of endings. The values are those of the pair with the highest work of separation less the cost of its two cuts, which is the potential's less what the bare slabs gain in DFT.", "check_against_measurements": {"summary": "The works were compared with published values for 30 pairs. The 6 pairs of solid elements, whose values rest on estimated surface energies, were 0.27 J/m² off (root mean square), but the 24 of a metal on a carbide, nitride or boride, mostly measured as liquid drops and then raised by 28% (the median by which the solid metals' calculated surface energies exceed their liquids' measured surface tensions), were 1.3 J/m² too high on average, and their differences hardly beat predicting none (1.15 against 1.26 J/m²). The work functions of 41 faces, nearly all of elements, were 0.31 eV off, and 0.11 eV too low on average. Works between other compounds, and the distance, are unchecked. About a fifth of the library was added after this comparison: most of its magnets, ordered alloys and semimetals, every crystal of over 24 atoms, and those with Pr, Nd or a noble gas.", "properties": {"work of separation": {"bar": "missed, with an error in a change of 1.18 J/m², against a bar of 0.45 and 1.44 for predicting no change", "least_change_taken_as_resolved": "1.45 J/m²"}, "contact potential": {"bar": "missed, with an error in a change of 0.41 eV, against a bar of 0.30 and 0.82 for predicting no change", "least_change_taken_as_resolved": "0.45 eV"}}}, "warnings": ["Nothing tests how far the two crystals would react in time, or whether this interface could be grown. Other faces, endings or oxygen contents can give very different values."], "substrate": {"formula": "RhTe", "space_group": "P6_3/mmc", "lattice_lengths_A": [4.006, 4.006, 5.693], "face": "(10-10)", "cells_in_the_ending": 1, "outer_planes_before_relaxing": "Te, Rh₂ at 1.2 Å, Te at 2.3 Å", "on_the_relaxed_bare_face": "each element's outermost atom lies at a depth of 0.0 Å for Te and 1.2 Å for Rh", "bare_work_function_eV": 4.79}, "film": {"formula": "SrSn", "space_group": "Cmcm", "lattice_lengths_A": [5.071, 12.067, 4.5], "face": "(010)", "cells_in_the_ending": 1, "outer_planes_before_relaxing": "Sr, Sn at 0.7 Å, Sn at 2.6 Å", "on_the_relaxed_bare_face": "each element's outermost atom lies at a depth of 0.0 Å for Sr and 0.5 Å for Sn", "note": "The lattice lengths are the unstrained crystal's, and the bare levels the strained film's.", "bare_work_function_eV": 2.12}, "fit": "4 cells of SrSn(010) on 4 of RhTe(10-10), with [101] along [1-21-3], in 91.2 Å² and 96 atoms; the film is strained by +3.5% and −3.5% in the plane and +0.3% along its normal", "values": {"work_of_separation_J_per_m2": 1.05, "shortest_distance_across_A": 3.13, "contact_potential_eV": -2.67}, "standard_errors": {}, "definitions": {"work_of_separation_J_per_m2": "The energy to part the interface into two relaxed slabs, with the film still strained.", "shortest_distance_across_A": "The shortest distance between an atom of the substrate and one of the film.", "contact_potential_eV": "The film's work function less the substrate's, on the bare faces that join."}, "search": ["the learned potential PET-MAD, with D3's dispersion, relaxed 32 placings, and has a work of separation of 0.98 J/m² for this one", "RhTe ends, before relaxing and in one cell of its face, in Te, Rh₂ at 1.2 Å, Te at 2.3 Å", "SrSn ends, before relaxing and in one cell of its face, in Sr, Sn at 0.7 Å, Sn at 2.6 Å"], "other_endings": [], "bonding": "shortest distance across 3.13 Å (Sr–Te, the film's atom first); contacts within 1.17 times their covalent radii and 0.7 Å of both atoms' shortest: Sr–Te 9.9 per nm² at 3.13–3.86 Å, Sr–Rh 7.7 per nm² at 3.51–3.82 Å", "structure": {"cell_A": [[4.006, 5.693, 0.0], [-12.017, 5.693, 0.0], [0.0, 0.0, 38.4]], "symbols": "Te Rh Rh Te Te Rh Rh Te Te Rh Rh Te Te Rh Rh Te Te Rh Rh Te Te Rh Rh Te Te Rh Rh Te Te Rh Rh Te Te Rh Rh Te Te Rh Rh Te Te Rh Rh Te Te Rh Rh Te Te Rh Rh Te Te Rh Rh Te Te Rh Rh Te Te Rh Rh Te Sr Sn Sn Sr Sr Sn Sn Sr Sr Sn Sn Sr Sr Sn Sn Sr Sr Sn Sn Sr Sr Sn Sn Sr Sr Sn Sn Sr Sr Sn Sn Sr", "substrate_atoms": 64, "positions_from_the_learned_potential_A": [[-8.01, 7.11, 7.1], [-6.01, 5.74, 8.34], [-6.01, 8.49, 8.33], [-8.01, 4.27, 9.29], [-6.01, 7.12, 10.56], [-4.01, 5.69, 11.64], [-4.01, 8.54, 11.64], [-6.01, 9.96, 12.82], [-8.01, 7.12, 13.98], [-6.01, 5.69, 15.12], [-6.02, 8.55, 15.13], [-8.01, 4.27, 16.23], [-6.01, 7.12, 17.44], [-7.99, 5.69, 18.49], [-7.99, 8.55, 18.55], [-5.93, 9.96, 19.64], [-4.01, 7.11, 7.1], [-2.01, 5.74, 8.34], [-2.0, 8.49, 8.33], [-4.01, 4.27, 9.29], [-2.0, 7.12, 10.56], [-0.0, 5.69, 11.64], [-4.01, 2.85, 11.64], [-6.01, 4.27, 12.82], [-4.01, 7.12, 13.98], [-2.0, 5.68, 15.14], [-2.0, 8.54, 15.12], [-4.01, 4.27, 16.24], [-2.0, 7.1, 17.45], [-4.02, 5.71, 18.52], [-3.99, 8.52, 18.51], [-6.01, 4.26, 19.64], [-0.0, 1.42, 7.1], [-10.02, 5.74, 8.34], [-10.01, 8.49, 8.33], [-8.01, 9.96, 9.29], [-10.01, 7.12, 10.56], [-8.01, 5.69, 11.64], [-8.01, 8.54, 11.64], [2.0, 4.27, 12.82], [0.0, 1.42, 13.98], [-10.02, 5.7, 15.15], [2.0, 2.85, 15.17], [-8.01, 9.97, 16.27], [-10.01, 7.12, 17.51], [-8.0, 11.37, 18.55], [-0.0, 2.86, 18.55], [2.01, 4.27, 19.73], [-0.0, 7.11, 7.1], [2.0, 5.74, 8.34], [-2.0, 2.79, 8.33], [-0.0, 4.27, 9.29], [-2.0, 1.42, 10.56], [-8.01, 11.38, 11.64], [0.0, 2.85, 11.64], [-2.0, 4.27, 12.82], [0.0, 7.12, 13.98], [2.0, 5.7, 15.17], [-2.0, 2.84, 15.15], [-0.0, 4.27, 16.28], [-2.0, 1.42, 17.51], [-0.02, 5.68, 18.56], [-4.02, 2.84, 18.49], [-2.08, 4.28, 19.66], [-4.47, 9.23, 31.3], [-6.48, 6.38, 30.81], [-6.98, 8.52, 28.83], [-8.98, 5.67, 28.11], [-6.98, 8.46, 25.32], [-9.04, 5.6, 24.78], [-4.37, 9.29, 22.85], [-6.33, 6.95, 21.27], [1.54, 6.38, 31.3], [-0.47, 3.53, 30.81], [-0.97, 5.67, 28.83], [-2.97, 2.82, 28.11], [-0.96, 5.74, 25.33], [-2.92, 2.93, 24.78], [1.43, 6.47, 22.9], [-0.26, 3.47, 22.04], [-9.48, 7.8, 31.3], [-7.48, 10.65, 30.81], [0.03, 1.4, 28.83], [2.03, 4.24, 28.11], [0.03, 1.41, 25.38], [2.03, 4.26, 24.75], [-9.38, 7.75, 22.9], [-7.69, 10.75, 22.06], [-3.47, 4.96, 31.3], [-1.47, 7.8, 30.81], [-5.98, 4.25, 28.83], [-3.98, 7.09, 28.11], [-5.98, 4.26, 25.28], [-3.96, 7.11, 24.72], [-3.61, 4.92, 22.84], [-1.61, 7.32, 21.34]], "relaxed_positions_A": [[-8.01, 7.11, 7.1], [-6.01, 5.74, 8.34], [-6.01, 8.49, 8.33], [-8.01, 4.27, 9.29], [-6.01, 7.12, 10.56], [-4.01, 5.69, 11.64], [-4.01, 8.54, 11.64], [-6.01, 9.96, 12.82], [-8.01, 7.12, 13.98], [-6.01, 5.7, 15.1], [-6.03, 8.54, 15.12], [-8.0, 4.26, 16.22], [-6.02, 7.14, 17.43], [-7.99, 5.71, 18.44], [-8.0, 8.55, 18.52], [-5.92, 9.96, 19.62], [-4.01, 7.11, 7.1], [-2.01, 5.74, 8.34], [-2.0, 8.49, 8.33], [-4.01, 4.27, 9.29], [-2.0, 7.12, 10.56], [-0.0, 5.69, 11.64], [-4.01, 2.85, 11.64], [-6.01, 4.27, 12.82], [-4.01, 7.12, 13.98], [-1.99, 5.7, 15.12], [-2.0, 8.53, 15.1], [-4.01, 4.28, 16.22], [-1.99, 7.09, 17.43], [-4.03, 5.72, 18.47], [-3.98, 8.5, 18.46], [-6.01, 4.26, 19.6], [-0.0, 1.42, 7.1], [-10.02, 5.74, 8.34], [-10.01, 8.49, 8.33], [-8.01, 9.96, 9.29], [-10.01, 7.12, 10.56], [-8.01, 5.69, 11.64], [-8.01, 8.54, 11.64], [2.0, 4.27, 12.82], [0.0, 1.42, 13.98], [-10.01, 5.71, 15.14], [1.98, 2.84, 15.14], [-8.01, 9.97, 16.25], [-10.02, 7.13, 17.5], [-7.99, 11.38, 18.48], [-0.01, 2.86, 18.48], [2.01, 4.27, 19.74], [-0.0, 7.11, 7.1], [2.0, 5.74, 8.34], [-2.0, 2.79, 8.33], [-0.0, 4.27, 9.29], [-2.0, 1.42, 10.56], [-8.01, 11.38, 11.64], [0.0, 2.85, 11.64], [-2.0, 4.27, 12.82], [0.0, 7.12, 13.98], [2.02, 5.7, 15.14], [-2.01, 2.83, 15.14], [-0.0, 4.27, 16.26], [-2.0, 1.41, 17.5], [-0.0, 5.69, 18.52], [-4.03, 2.83, 18.44], [-2.08, 4.28, 19.63], [-4.48, 9.24, 31.42], [-6.49, 6.39, 30.92], [-6.99, 8.53, 28.94], [-8.99, 5.68, 28.22], [-7.0, 8.47, 25.4], [-9.05, 5.61, 24.89], [-4.41, 9.28, 22.94], [-6.32, 6.94, 21.27], [1.53, 6.39, 31.42], [-0.48, 3.55, 30.92], [-0.98, 5.68, 28.94], [-2.98, 2.83, 28.22], [-0.97, 5.74, 25.41], [-2.93, 2.91, 24.89], [1.41, 6.49, 22.96], [-0.29, 3.47, 22.07], [-9.49, 7.82, 31.42], [-7.49, 10.66, 30.92], [0.02, 1.41, 28.94], [2.02, 4.26, 28.22], [0.02, 1.41, 25.46], [2.02, 4.26, 24.81], [-9.38, 7.72, 22.96], [-7.69, 10.73, 22.08], [-3.48, 4.97, 31.42], [-1.48, 7.82, 30.92], [-5.99, 4.26, 28.94], [-3.98, 7.1, 28.22], [-5.99, 4.26, 25.36], [-3.98, 7.11, 24.82], [-3.57, 4.93, 22.94], [-1.63, 7.31, 21.31]], "largest_force_eV_per_A": 0.02}, "run_times": ["structure search with the learned potential PET-MAD and D3 (96 atoms): 91 s on 16 vCPUs (Intel Xeon).", "r²SCAN+rVV10 relaxation of a slab in our DFT code, 3 runs (32 to 96 atoms): 58 to 212 s each on 16 vCPUs (AMD EPYC, Intel Xeon).", "r²SCAN+rVV10 single point of a slab in our DFT code (96 atoms): 148 s on 60 vCPUs (AMD EPYC).", "r²SCAN+rVV10 single point of a slab in our DFT code (64 atoms): 148 s on 16 vCPUs (AMD EPYC).", "r²SCAN+rVV10 single point of a slab in our DFT code (32 atoms): 134 s on 16 vCPUs (AMD EPYC)."]}